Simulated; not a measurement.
{"formula": "NiGa2Al6", "space_group": "P-62m", "property": "Bader charges", "method": {"name": "r²SCAN, with Bader's analysis of the density", "program": "our DFT code", "known_error": "In our tests on over 100 crystals, our DFT code's and VASP's mean charges of an element differed by 0.01 e in the median, and by about 0.3 e at most, in perchlorates, where our DFT code's match a calculation with all the electrons."}, "notes": ["Sites are numbered by element in the order of the structure's list, and are given only where an element's atoms differ by 0.05 e or more.", "A Bader charge is not an oxidation state: in a salt it's usually smaller, and in an alloy it also counts how the atoms share the space.", "Our own script averages the atoms' charges, and gives any maximum of the density on a bond between two like atoms of a non-metal or metalloid to those atoms.", "Electrons between the atoms, as in an electride, count as an atom's unless the density has a maximum there."], "structure": {"cell": {"a": 6.667, "c": 3.697}, "sites": [["Ni", "1a", 0, 0, 0], ["Ga", "2d", "1/3", "2/3", 0.5], ["Al", "3f", 0.3689, 0, 0], ["Al", "3g", 0.7567, 0, 0.5]], "relaxed_in": "r²SCAN", "starting_structure": "a calculated one from the Alexandria database"}, "values": {"mean_charges_e": {"Ni": -4.18, "Ga": -1.85, "Al": 1.31}, "charges_of_unlike_sites_e": {"Al1": 1.08, "Al2": 1.54}, "mean_basin_volumes_Å3": {"Ni": 29.0, "Ga": 25.7, "Al": 10.3}}, "ground_state": {"method": "r²SCAN", "program": "our DFT code", "energy_above_hull_meV_per_atom": 34, "magnetic_order": "none"}, "run_times": {"this_property": ["Our DFT code, r²SCAN single point with Bader charges (9 atoms, 896 k-points): 39 s on 4 vCPUs (AMD EPYC)."]}}